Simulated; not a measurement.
{"formula": "Tm2ZnS4", "space_group": "Pnma", "property": "infrared spectrum", "method": {"name": "r²SCAN, from the harmonic vibrations at Γ and the Born charges", "program": "our DFT code", "known_error": "In our tests of r²SCAN on 200 measured infrared and Raman lines of 41 crystals, half of the frequencies were within 1.6% and nine in ten within 7%, soft ones worst, but no intensity was compared with a measurement; none of those tests used our PAW files with 4f in the core."}, "notes": ["By symmetry, the optical modes are 11Ag + 7B1g + 11B2g + 7B3g, seen in Raman spectra alone; 13B1u + 9B2u + 13B3u, seen in infrared spectra alone; and 10Au, seen in neither.", "Only a few kinds of bond are examined in naming a mode's motion, so it may also stretch others.", "The lines are at their harmonic, transverse frequencies. Stability away from Γ wasn't calculated. Intensities are areas, averaged over directions and for a mole of the formula as it's written. A relative one has the largest as 100, and is null where symmetry forbids the line. Brackets give the direction of the field that is absorbed. Only the main shares of the kinetic energy are given.", "The remaining notes are on the crystal's structure and ground state.", "Tm is calculated as trivalent, with its 4f electrons held in the core, so their moment and levels are left out. Its PAW file is pslibrary's, regenerated with an added f projector that was set by agreement with VASP.", "Tm's empty 4f level may really lie below the conduction band, and narrow the gap.", "The gap in r²SCAN is usually too narrow, unless a real 4f level lies inside it."], "caution": "The crystal's structure or ground state is in some doubt; see the notes after the results.", "structure": {"cell": {"a": 13.311, "b": 7.748, "c": 6.253}, "sites": [["Tm", "4a", 0, 0, 0], ["Tm", "4c", 0.2345, 0.25, 0.4962], ["Zn", "4c", 0.4084, 0.25, 0.912], ["S", "4c", 0.0707, 0.25, 0.7442], ["S", "4c", 0.4099, 0.25, 0.2761], ["S", "8d", 0.1681, 0.5121, 0.2436]], "relaxed_in": "r²SCAN", "starting_structure": "a measured one from the Crystallography Open Database"}, "values": {"infrared_active_lines": 35, "strongest_line_cm-1": 204, "its_intensity_km_per_mol": 641, "total_intensity_km_per_mol": 2973, "highest_polar_longitudinal_frequency_cm-1": 372, "lines": [{"frequency_cm-1": 41, "symmetry": "Au", "relative_intensity": null, "raman_active": false, "kinetic_energy": "Tm 79%, S 17%"}, {"frequency_cm-1": 49, "symmetry": "B3g", "relative_intensity": null, "raman_active": true, "kinetic_energy": "Tm 80%"}, {"frequency_cm-1": 52, "symmetry": "B3u (∥ a)", "relative_intensity": 0, "raman_active": false, "kinetic_energy": "Tm 69%, S 18%"}, {"frequency_cm-1": 55, "symmetry": "B2u (∥ b)", "relative_intensity": 0, "raman_active": false, "kinetic_energy": "Tm 82%"}, {"frequency_cm-1": 57, "symmetry": "Ag", "relative_intensity": null, "raman_active": true, "kinetic_energy": "Tm 86%"}, {"frequency_cm-1": 59, "symmetry": "Au", "relative_intensity": null, "raman_active": false, "kinetic_energy": "Tm 67%, S 17%, Zn 16%"}, {"frequency_cm-1": 65, "symmetry": "Au", "relative_intensity": null, "raman_active": false, "kinetic_energy": "Tm 86%"}, {"frequency_cm-1": 66, "symmetry": "B2u (∥ b)", "relative_intensity": 0, "raman_active": false, "kinetic_energy": "Tm 83%"}, {"frequency_cm-1": 71, "symmetry": "B1u (∥ c)", "relative_intensity": 0, "raman_active": false, "kinetic_energy": "Tm 88%"}, {"frequency_cm-1": 75, "symmetry": "B1u (∥ c)", "relative_intensity": 0, "raman_active": false, "kinetic_energy": "Tm 55%, Zn 32%"}, {"frequency_cm-1": 76, "symmetry": "B2g", "relative_intensity": null, "raman_active": true, "kinetic_energy": "Zn 45%, Tm 41%"}, {"frequency_cm-1": 77, "symmetry": "Ag", "relative_intensity": null, "raman_active": true, "kinetic_energy": "Zn 43%, Tm 41%, S 16%"}, {"frequency_cm-1": 79, "symmetry": "B2u (∥ b)", "relative_intensity": 2, "raman_active": false, "kinetic_energy": "Tm 80%"}, {"frequency_cm-1": 79, "symmetry": "Au", "relative_intensity": null, "raman_active": false, "kinetic_energy": "Tm 50%, Zn 38%"}, {"frequency_cm-1": 79, "symmetry": "B1g", "relative_intensity": null, "raman_active": true, "kinetic_energy": "Zn 57%, Tm 28%, S 15%"}, {"frequency_cm-1": 84, "symmetry": "B3u (∥ a)", "relative_intensity": 1, "raman_active": false, "kinetic_energy": "Tm 64%, Zn 26%"}, {"frequency_cm-1": 88, "symmetry": "B1u (∥ c)", "relative_intensity": 0, "raman_active": false, "kinetic_energy": "Tm 82%"}, {"frequency_cm-1": 89, "symmetry": "B3u (∥ a)", "relative_intensity": 0, "raman_active": false, "kinetic_energy": "Tm 46%, Zn 42%"}, {"frequency_cm-1": 98, "symmetry": "B1u (∥ c)", "relative_intensity": 0, "raman_active": false, "kinetic_energy": "Tm 46%, Zn 34%, S 19%"}, {"frequency_cm-1": 100, "symmetry": "B3g", "relative_intensity": null, "raman_active": true, "kinetic_energy": "Zn 68%, S 20%"}, {"frequency_cm-1": 101, "symmetry": "B2g", "relative_intensity": null, "raman_active": true, "kinetic_energy": "Tm 55%, Zn 25%, S 20%"}, {"frequency_cm-1": 105, "symmetry": "Ag", "relative_intensity": null, "raman_active": true, "kinetic_energy": "Tm 45%, Zn 37%, S 18%"}, {"frequency_cm-1": 111, "symmetry": "B2u (∥ b)", "relative_intensity": 5, "raman_active": false, "kinetic_energy": "Tm 48%, Zn 39%"}, {"frequency_cm-1": 121, "symmetry": "B2g", "relative_intensity": null, "raman_active": true, "kinetic_energy": "Tm 68%, Zn 21%"}, {"frequency_cm-1": 125, "symmetry": "B1g", "relative_intensity": null, "raman_active": true, "kinetic_energy": "Tm 68%, Zn 16%, S 15%"}, {"frequency_cm-1": 142, "symmetry": "Ag", "relative_intensity": null, "raman_active": true, "kinetic_energy": "Zn 57%, S 26%, Tm 17%", "motion": "shifts ZnS₄ groups"}, {"frequency_cm-1": 142, "symmetry": "B3u (∥ a)", "relative_intensity": 10, "raman_active": false, "kinetic_energy": "Tm 90%"}, {"frequency_cm-1": 144, "symmetry": "B3u (∥ a)", "relative_intensity": 9, "raman_active": false, "kinetic_energy": "Tm 81%"}, {"frequency_cm-1": 145, "symmetry": "Au", "relative_intensity": null, "raman_active": false, "kinetic_energy": "Tm 80%"}, {"frequency_cm-1": 148, "symmetry": "B2g", "relative_intensity": null, "raman_active": true, "kinetic_energy": "Zn 54%, Tm 23%, S 22%", "motion": "shifts ZnS₄ groups"}, {"frequency_cm-1": 153, "symmetry": "B1u (∥ c)", "relative_intensity": 8, "raman_active": false, "kinetic_energy": "Tm 60%, Zn 27%"}, {"frequency_cm-1": 163, "symmetry": "B1u (∥ c)", "relative_intensity": 6, "raman_active": false, "kinetic_energy": "Tm 67%, S 18%, Zn 16%"}, {"frequency_cm-1": 178, "symmetry": "B3u (∥ a)", "relative_intensity": 1, "raman_active": false, "kinetic_energy": "Tm 52%, Zn 32%, S 17%"}, {"frequency_cm-1": 192, "symmetry": "B3g", "relative_intensity": null, "raman_active": true, "kinetic_energy": "S 95%", "motion": "turns ZnS₄ groups"}, {"frequency_cm-1": 195, "symmetry": "B2u (∥ b)", "relative_intensity": 41, "raman_active": false, "kinetic_energy": "S 87%", "motion": "turns ZnS₄ groups"}, {"frequency_cm-1": 197, "symmetry": "Au", "relative_intensity": null, "raman_active": false, "kinetic_energy": "S 88%", "motion": "turns ZnS₄ groups"}, {"frequency_cm-1": 201, "symmetry": "B2u (∥ b)", "relative_intensity": 79, "raman_active": false, "kinetic_energy": "S 77%, Tm 19%", "motion": "stretches Tm–S"}, {"frequency_cm-1": 204, "symmetry": "B3u (∥ a)", "relative_intensity": 100, "raman_active": false, "kinetic_energy": "S 68%, Zn 17%", "motion": "stretches Tm–S"}, {"frequency_cm-1": 207, "symmetry": "B1g", "relative_intensity": null, "raman_active": true, "kinetic_energy": "S 99%", "motion": "turns ZnS₄ groups"}, {"frequency_cm-1": 208, "symmetry": "Au", "relative_intensity": null, "raman_active": false, "kinetic_energy": "S 77%, Tm 16%", "motion": "stretches Tm–S"}, {"frequency_cm-1": 210, "symmetry": "Ag", "relative_intensity": null, "raman_active": true, "kinetic_energy": "S 80%", "motion": "bends ZnS₄ groups"}, {"frequency_cm-1": 220, "symmetry": "B2g", "relative_intensity": null, "raman_active": true, "kinetic_energy": "S 93%", "motion": "turns ZnS₄ groups"}, {"frequency_cm-1": 221, "symmetry": "Ag", "relative_intensity": null, "raman_active": true, "kinetic_energy": "S 91%", "motion": "turns ZnS₄ groups"}, {"frequency_cm-1": 222, "symmetry": "B3g", "relative_intensity": null, "raman_active": true, "kinetic_energy": "S 100%", "motion": "bends ZnS₄ groups"}, {"frequency_cm-1": 222, "symmetry": "B1g", "relative_intensity": null, "raman_active": true, "kinetic_energy": "S 90%", "motion": "bends ZnS₄ groups"}, {"frequency_cm-1": 222, "symmetry": "Au", "relative_intensity": null, "raman_active": false, "kinetic_energy": "S 85%"}, {"frequency_cm-1": 222, "symmetry": "B1u (∥ c)", "relative_intensity": 54, "raman_active": false, "kinetic_energy": "S 73%, Zn 21%", "motion": "bends ZnS₄ groups"}, {"frequency_cm-1": 225, "symmetry": "B1u (∥ c)", "relative_intensity": 29, "raman_active": false, "kinetic_energy": "S 87%", "motion": "stretches Tm–S"}, {"frequency_cm-1": 226, "symmetry": "B3u (∥ a)", "relative_intensity": 8, "raman_active": false, "kinetic_energy": "S 85%", "motion": "bends ZnS₄ groups"}, {"frequency_cm-1": 226, "symmetry": "B2g", "relative_intensity": null, "raman_active": true, "kinetic_energy": "S 86%"}, {"frequency_cm-1": 226, "symmetry": "B1u (∥ c)", "relative_intensity": 0, "raman_active": false, "kinetic_energy": "S 84%"}, {"frequency_cm-1": 231, "symmetry": "B1g", "relative_intensity": null, "raman_active": true, "kinetic_energy": "S 92%", "motion": "turns ZnS₄ groups"}, {"frequency_cm-1": 232, "symmetry": "B2u (∥ b)", "relative_intensity": 1, "raman_active": false, "kinetic_energy": "S 87%"}, {"frequency_cm-1": 233, "symmetry": "B3u (∥ a)", "relative_intensity": 0, "raman_active": false, "kinetic_energy": "S 89%", "motion": "turns ZnS₄ groups"}, {"frequency_cm-1": 237, "symmetry": "B2u (∥ b)", "relative_intensity": 0, "raman_active": false, "kinetic_energy": "S 91%", "motion": "turns ZnS₄ groups"}, {"frequency_cm-1": 238, "symmetry": "B3g", "relative_intensity": null, "raman_active": true, "kinetic_energy": "S 85%", "motion": "stretches Zn–S antisymmetrically"}, {"frequency_cm-1": 238, "symmetry": "Au", "relative_intensity": null, "raman_active": false, "kinetic_energy": "S 93%", "motion": "turns ZnS₄ groups"}, {"frequency_cm-1": 242, "symmetry": "B1u (∥ c)", "relative_intensity": 8, "raman_active": false, "kinetic_energy": "S 85%", "motion": "bends ZnS₄ groups"}, {"frequency_cm-1": 244, "symmetry": "Ag", "relative_intensity": null, "raman_active": true, "kinetic_energy": "S 77%, Zn 22%"}, {"frequency_cm-1": 250, "symmetry": "B3u (∥ a)", "relative_intensity": 0, "raman_active": false, "kinetic_energy": "S 80%, Zn 19%"}, {"frequency_cm-1": 251, "symmetry": "Ag", "relative_intensity": null, "raman_active": true, "kinetic_energy": "S 96%", "motion": "bends ZnS₄ groups"}, {"frequency_cm-1": 256, "symmetry": "B3g", "relative_intensity": null, "raman_active": true, "kinetic_energy": "S 91%", "motion": "stretches Tm–S"}, {"frequency_cm-1": 260, "symmetry": "B2g", "relative_intensity": null, "raman_active": true, "kinetic_energy": "S 81%, Zn 19%"}, {"frequency_cm-1": 272, "symmetry": "B1g", "relative_intensity": null, "raman_active": true, "kinetic_energy": "S 93%", "motion": "stretches Tm–S"}, {"frequency_cm-1": 272, "symmetry": "B2g", "relative_intensity": null, "raman_active": true, "kinetic_energy": "S 89%", "motion": "stretches Tm–S"}, {"frequency_cm-1": 278, "symmetry": "B2u (∥ b)", "relative_intensity": 32, "raman_active": false, "kinetic_energy": "S 88%", "motion": "stretches Tm–S"}, {"frequency_cm-1": 292, "symmetry": "Au", "relative_intensity": null, "raman_active": false, "kinetic_energy": "S 89%", "motion": "stretches Tm–S"}, {"frequency_cm-1": 293, "symmetry": "Ag", "relative_intensity": null, "raman_active": true, "kinetic_energy": "S 94%", "motion": "stretches Tm–S"}, {"frequency_cm-1": 295, "symmetry": "B3g", "relative_intensity": null, "raman_active": true, "kinetic_energy": "S 98%", "motion": "stretches Tm–S"}, {"frequency_cm-1": 297, "symmetry": "B1g", "relative_intensity": null, "raman_active": true, "kinetic_energy": "S 95%", "motion": "stretches Tm–S"}, {"frequency_cm-1": 304, "symmetry": "B2g", "relative_intensity": null, "raman_active": true, "kinetic_energy": "S 95%", "motion": "stretches Tm–S"}, {"frequency_cm-1": 311, "symmetry": "B1u (∥ c)", "relative_intensity": 28, "raman_active": false, "kinetic_energy": "S 95%", "motion": "stretches Zn–S symmetrically"}, {"frequency_cm-1": 316, "symmetry": "B3u (∥ a)", "relative_intensity": 14, "raman_active": false, "kinetic_energy": "S 95%", "motion": "stretches Tm–S"}, {"frequency_cm-1": 329, "symmetry": "Ag", "relative_intensity": null, "raman_active": true, "kinetic_energy": "S 99%", "motion": "stretches Zn–S"}, {"frequency_cm-1": 329, "symmetry": "B3u (∥ a)", "relative_intensity": 7, "raman_active": false, "kinetic_energy": "S 94%", "motion": "stretches Tm–S"}, {"frequency_cm-1": 334, "symmetry": "B2g", "relative_intensity": null, "raman_active": true, "kinetic_energy": "S 96%", "motion": "stretches Zn–S"}, {"frequency_cm-1": 340, "symmetry": "B1u (∥ c)", "relative_intensity": 4, "raman_active": false, "kinetic_energy": "S 86%", "motion": "stretches Tm–S"}, {"frequency_cm-1": 350, "symmetry": "B1u (∥ c)", "relative_intensity": 12, "raman_active": false, "kinetic_energy": "S 88%", "motion": "stretches Zn–S antisymmetrically"}, {"frequency_cm-1": 351, "symmetry": "B3u (∥ a)", "relative_intensity": 2, "raman_active": false, "kinetic_energy": "S 89%", "motion": "stretches Zn–S antisymmetrically"}, {"frequency_cm-1": 364, "symmetry": "Ag", "relative_intensity": null, "raman_active": true, "kinetic_energy": "S 91%", "motion": "stretches Zn–S antisymmetrically"}, {"frequency_cm-1": 374, "symmetry": "B2g", "relative_intensity": null, "raman_active": true, "kinetic_energy": "S 93%", "motion": "stretches Tm–S"}]}, "ground_state": {"method": "r²SCAN", "program": "our DFT code", "energy_above_hull_meV_per_atom": 10, "magnetic_order_without_4f_moments": "none"}, "notes_on_the_results": {"notes": ["The Born charges, as means over directions and each element's atoms, are 3.92 for Tm, 1.88 for Zn and −2.43 for S. A line's dipole needn't follow from the mean Born charges, since their principal values run from 3.15 to 4.66 for Tm and from −3.31 to −1.78 for S.", "The remaining notes are on the crystal's structure and ground state.", "Learned potentials relaxed some other structures of this formula and put them higher, and DFT didn't calculate them, so one may still be lower."]}, "run_times": {"this_property": ["Our DFT code, r²SCAN DFPT Γ-point phonons, permittivity and Born charges with their ground state (28 atoms, 24 k-points, 192-point k-mesh for the field's response in a reduced basis): 22 min on 16 vCPUs (AMD EPYC)."]}}